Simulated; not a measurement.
{"formula": "RbFeVSe3", "space_group": "P2_1/m", "property": "electric field gradients and quadrupole couplings", "method": {"name": "r²SCAN", "program": "dft", "known_error": "In our tests on 74 crystals, none a known magnet or with a U, 83 quadrupole couplings lay typically 10% from the measured ones, but small ones can be far off, and in four salts with nearly degenerate d orbitals Fe's Mössbauer splittings were mostly 1.6 to 3 times too large."}, "notes": ["The gradients are for atoms at rest. Vzz is the tensor's principal value of largest size. A coupling is the size of eQVzz/h, for the isotope's tabulated quadrupole moment Q (Stone, IAEA, INDC(NDS)-0833, 2021). A site's number counts its element's sites in the structure's order.", "The gradients are those of the magnetic state, whose order, uneven filling of the orbitals or slight distortion can give a site a gradient or an asymmetry that the structure's symmetry forbids. Where it makes a site's atoms differ, the largest is given. An NQR line leaves out the hyperfine field of that order, which would split it.", "The remaining notes are on the crystal's structure and ground state.", "Without a U, r²SCAN can turn an insulating sulfide or selenide with moments into a metal, as r²SCAN did GaV₄S₈ in our tests, though most such metals had no gap in HSE06 either.", "r²SCAN can give a metal moments that are too large, or that the real one lacks, and can choose the wrong order."], "caution": "Some of these results are doubtful; see the notes after them.", "structure": {"cell": {"a": 8.931, "b": 3.75, "c": 10.118, "beta": 118.48}, "sites": [["Rb", "2e", 0.015, 0.25, 0.2486], ["Fe", "2e", 0.5177, 0.25, 0.5993], ["V", "2e", 0.4757, 0.25, 0.155], ["Se", "2e", 0.3386, 0.25, 0.8662], ["Se", "2e", 0.6786, 0.25, 0.4485], ["Se", "2e", 0.7312, 0.25, 0.8561]], "relaxed_in": "r²SCAN", "starting_structure": "a calculated one from the Alexandria database"}, "values": {"sites": {"Rb": {"Vzz_1e21_V_per_m2": -4.66, "asymmetry": 0.53, "isotope": "87Rb", "quadrupole_coupling_size_MHz": 15.0, "highest_NQR_line_MHz": 7.86}, "Fe": {"Vzz_1e21_V_per_m2": 2.04, "asymmetry": 0.98}, "V": {"Vzz_1e21_V_per_m2": -5.75, "asymmetry": 0.35, "Vzz_axis": "towards a neighbouring Se", "isotope": "51V", "quadrupole_coupling_size_MHz": 7.22, "highest_NQR_line_MHz": 1.53}, "Se1": {"Vzz_1e21_V_per_m2": -6.61, "asymmetry": 0.23}, "Se2": {"Vzz_1e21_V_per_m2": 4.93, "asymmetry": 0.03}, "Se3": {"Vzz_1e21_V_per_m2": -2.18, "asymmetry": 0.78}}}, "ground_state": {"method": "r²SCAN", "program": "dft", "energy_above_hull_meV_per_atom": 31, "magnetic_order": "ferrimagnetic"}, "notes_on_the_results": {"notes": ["By Löwdin's projections, V's d orbitals hold 3.69 electrons, and dxy + dx²−y² − (dxz + dyz)/2 − dz² is −0.46, with z along the axis of Vzz. These counts move charge from anions to cations, so they compare only between sites with like neighbours, and to about 0.03 electron. A positive imbalance makes Vzz more positive, but uneven p orbitals, which aren't counted, often outweigh it.", "At Rb, Fe, Se1, Se2 and Se3, a coarser mesh of k-points may change the gradient by up to a quarter, or by 0.04 × 10²¹ V/m² where it is small.", "Where the asymmetry is near 1, Vzz's sign and axis say little."]}, "run_times": {"this_property": ["r²SCAN single point with electric field gradients, 2 runs (12 atoms, spin-polarised): 1.9 min (280 k-points) and 4.8 min (660 k-points) on 16 vCPUs (Intel Xeon).", "r²SCAN single point (12 atoms, 280 k-points, spin-polarised): 1.7 min on 16 vCPUs (Intel Xeon).", "Together these used 2.3 vCPU-hours."]}}